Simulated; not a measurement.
{"formula": "Co2PdTe4", "space_group": "Fd-3m", "property": "orbital make-up of the electronic states", "method": {"name": "r²SCAN, with Löwdin's projections of the states", "program": "our DFT code", "known_error": "In our tests on 61 crystals, our DFT code and VASP agreed within 0.05 eV on a centre and 1 point on a share nine times in ten, but another choice of orbitals often changes a share by 10 to 60% of itself, and typically moves a centre by 0.1 eV, or by 0.3 for an early metal's d and 0.7 for a metal's p."}, "notes": ["Our DFT code projects the states on free atoms' orbitals, made orthogonal by Löwdin's method, and our own script averages over energy, so counts and shares are approximate.", "A shell's centre is the mean energy of the middle 80% of its filled states, over all its element's atoms, and its marks are the means around their 10% and 90% points. Its count includes its share of the bonds, so a formally empty shell has one too.", "Energies are from the Fermi level, and states are counted down to −12 eV, or −17 for Te 5s and Te 5p. A shell may have gaps between its marks, so its centre is a mean and needn't be a level. Weight in a distant band can pull a mark far out, and the centre too.", "Densities of states are of both spins, and are converged to about 5%, except beside narrow peaks and in dips. Those at the Fermi level are averaged over about 0.1 eV, so beside a steep edge they take in its tail.", "The rest of the states lies in shells that aren't named, such as most elements' outer s, or in no orbital, as between the atoms. Most metals' empty p shells aren't projected on, so their neighbours' counts and shares take in part of that weight.", "These states are calculated without spin–orbit coupling, which would split Te 5p."], "values": {"filled_shells": {"Co 3d": {"electrons_per_atom": 8.0, "centre_eV": -1.64, "lower_mark_eV": -3.6, "upper_mark_eV": -0.7}, "Pd 4d": {"electrons_per_atom": 9.3, "centre_eV": -2.95, "lower_mark_eV": -4.7, "upper_mark_eV": -1.3}, "Te 5s": {"electrons_per_atom": 1.8, "centre_eV": -11.77, "lower_mark_eV": -13.2, "upper_mark_eV": -7.8}, "Te 5p": {"electrons_per_atom": 4.2, "centre_eV": -3.62, "lower_mark_eV": -5.8, "upper_mark_eV": -1.0}}, "states_at_the_fermi_level_per_eV_per_atom": 0.34, "mean_states_per_eV_per_atom_in_ranges_from_the_fermi_level": {"−1.5 to 0 eV": 1.23, "−0.3 to 0 eV": 0.38, "0 to 0.3 eV": 0.42, "0 to 1.5 eV": 0.46}, "shares_at_the_fermi_level_percent": {"Te 5p": 49, "Co 3d": 32, "Pd 4d": 11, "Te 5s": 2, "the rest": 6}, "states_at_the_fermi_level_per_eV_per_atom_of_its_element": {"Co 3d": 0.38, "Pd 4d": 0.26, "Te 5s": 0.009, "Te 5p": 0.29}}, "structure": {"origin_choice": 2, "cell": {"a": 10.772}, "sites": [["Co", "16c", 0, 0, 0], ["Pd", "8b", 0.375, 0.375, 0.375], ["Te", "32e", 0.236, 0.236, 0.236]], "relaxed_in": "r²SCAN", "starting_structure": "a calculated one from the Alexandria database"}, "ground_state": {"method": "r²SCAN", "program": "our DFT code", "energy_above_hull_meV_per_atom": 0, "magnetic_order": "none"}, "notes_on_the_results": {"notes": ["Within 1.5 eV of the Fermi level the density of states, per eV and atom and averaged over about 0.1 eV, is highest (3.12) at −1.20 eV. It stays above half of that from −1.38 to −1.07 eV. Within 1.5 eV of the Fermi level it is lowest (0.18) at +0.70 eV."]}, "run_times": {"this_property": ["Our DFT code, r²SCAN single point with density of states (14 atoms, 6×6×6 k-mesh, 11×11×11 k-mesh for the density of states): 17 s on 16 vCPUs (AMD EPYC)."]}}